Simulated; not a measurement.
{"formula": "RbNaTeCl6", "space_group": "P312", "property": "effective masses", "method": {"name": "r²SCAN+rVV10 without spin–orbit coupling or phonons, as the bare bands' conductivity masses, averaged over each edge's carriers at 300 K", "program": "The DFT code and BoltzTraP2 26.3.1", "known_error": "We have no test on bands as narrow as its holes', whose masses depend strongly on the functional, and whose real carriers often hop as small polarons, while in our tests the electrons' masses of 12 semiconductors were 8% off HSE06's."}, "notes": ["A carrier's mass is the harmonic mean over directions.", "The distance to the next band is the least at one k-point, among the states within 0.1 eV of the edge.", "A density-of-states mass gives the effective density of states at 300 K, and can lie under the conductivity mass where a band isn't parabolic.", "Spin–orbit coupling on its heavy atoms can change the masses markedly.", "Coordinates of k are in the reciprocal axes of the conventional cell.", "The remaining notes are on the crystal's structure and ground state.", "The gap of a halide in r²SCAN+rVV10 is typically 25 to 35% too narrow, by our tests.", "With spin–orbit coupling a gap in r²SCAN+rVV10 is usually too narrow, so it needn't be nearer the real one than the gap without."], "structure": {"cell": {"a": 6.961, "c": 6.872}, "sites": [["Rb", "1a", 0, 0, 0], ["Na", "1d", "1/3", "2/3", 0.5], ["Te", "1f", "2/3", "1/3", 0.5], ["Cl", "6l", 0.3816, 0.0225, 0.7163]], "relaxed_in": "r²SCAN+rVV10", "starting_structure": "a calculated one from the Alexandria database"}, "values": {"electron_mass_mₑ": 2.1, "electron_masses_by_direction_mₑ": {"in the ab plane": 2.7, "along c": 1.4}, "electron_density_of_states_mass_mₑ": 3.0, "effective_density_of_conduction_states_at_300_K_per_cm3": 1.3e+20, "conduction_bottom_at": "near k = (0.33, 0.33, 0.25)", "distance_to_the_next_conduction_band_eV": 0.16, "hole_mass_mₑ": 17, "hole_masses_by_direction_mₑ": {"in the ab plane": 30, "along c": 8.7}, "hole_density_of_states_mass_mₑ": 14, "effective_density_of_valence_states_at_300_K_per_cm3": 1.3e+21, "valence_top_at": "A", "distance_to_the_next_valence_band_eV": 0.81}, "ground_state": {"method": "r²SCAN+rVV10", "program": "dft", "energy_above_hull_meV_per_atom": 42, "magnetic_order": "none"}, "run_times": {"this_property": ["r²SCAN+rVV10 single point with band energies, 2 runs (9 atoms, 4×4×4 k-mesh): 11 s (bands at 34 k-points) and 17 s (bands at 28 k-points) on 4 vCPUs.", "r²SCAN+rVV10 single point with band energies, 3 runs (9 atoms, 4×4×4 k-mesh): from 14 s (bands at 183 k-points) to 29 s (bands at 320 k-points) on 16 vCPUs (Intel Xeon), summing to 71 s.", "BoltzTraP2, band interpolation and Boltzmann transport (9 atoms, 4 bands, 209 irreducible k-points): 3 s on 4 vCPUs (AMD EPYC).", "Together these used 21 vCPU-minutes."]}}